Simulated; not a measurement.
{"film": "amorphous In–Ga–Zn oxide (In:Ga:Zn = 3:1:2)", "defect": "one H in an oxygen vacancy", "method": "Plane-wave PAW DFT in VASP 6.6.1, with the potentials In_d, Ga_d_GW, Zn, O and H, at 450 eV, in a periodic amorphous cell of about 72 metal atoms, made self-consistent at the one k-point (¼, ¼, ¼). Each run begins with a rough one in PBEsol, which in a charged cell gives a BRMIX warning, as it starts from neutral atoms. Every run is a single point at a structure that r²SCAN relaxed in our DFT code, in a cell that a learned potential had quenched. A defect's structure is a minimum from a search about one site. It needn't be the lowest there, nor its charge the stable one. The cell has one defect for about 100 O, and a uniform background cancels any charge. Its O are matched to the perfect film's by the least movement, which also names any vacant site, and a distance from the defect is from the nearest of that site and its H. r²SCAN and LAK are meta-GGAs, and HSE06 is a screened hybrid. A shift is a core electron's binding energy, as XPS sees it, less its element's mean in the perfect cell. An initial-state shift has no hole, and is that of the depth of r²SCAN's 1s level, for the metals too. A shift with the hole comes from the cost in total energy of taking an electron from one atom's O 1s, In 3d, Ga 2p or Zn 2p shell and out of the cell, while the valence electrons relax, without spin, and the atoms and the other core electrons are held. That cost less the 1s level's depth is set against its mean over eight O, or two atoms of that metal, drawn at random from the perfect cell, and the difference is added to the initial-state shift. A defect's cell is aligned with the perfect one on the levels of the half of the atoms that lie furthest from the defect. The atoms described are any hydroxyl's O, the nearest metal to any H on metal and, where electrons are trapped, the nearby metal or pair of metals whose spheres gain most s electrons in r²SCAN. Beside an H, those must also match the metals that hold the electrons in our DFT code. If that leaves no O or no metal, the most changed one is added, which is that within 4 Å whose 1s level the defect moves most, up or down. In, Ga and Zn count as bonded to O within 2.65, 2.35 and 2.5 Å, and to H within 2.45, 2.2 and 2.25, and H to O within 1.3.", "film's_making": "The film is modelled by 7 cubic, periodic and stoichiometric cells of 168 atoms, with no surface and no hydrogen of their own. A learned potential cooled each from a melt, at 10 K/ps from 1,900 to 700 K, at no pressure. 1 more of this film's cells was dropped for beginning to crystallise. r²SCAN relaxed the cells to zero pressure, though a cube keeps a shear stress of about 1 GPa, and aged them: it put a vacancy (neutral, and +2) or a proton at each O, or a hydride beside each metal atom, relaxed, undid that and relaxed again, and kept any form that was over 0.04 eV lower with no O–O or metal–metal bond. A wider search can still find lower ones. A sputtered or ALD film isn't made so, and its structure may differ.", "known_errors": "An initial-state shift can have the wrong sign beside a defect: in our first 450 or so defects, r²SCAN's hole added 0.4 to 1.0 eV at a hydroxyl, and took 0.3 to 1.0 eV from a metal with trapped electrons, 0.2 ± 0.1 from a hydride's metal and 0.1 ± 0.2 from an O beside a vacancy. Beside a charged defect that was alone, with no free carriers, the shifts would be roughly 0.2 eV higher for each positive charge and lower for each negative one, which can be 100% of them, and that isn't added. The few drawn atoms leave the zero of the shifts with a hole unsure by about 0.04 eV, or 8% of a shift of 0.5 eV. In five defects' cells, a cutoff of 600 eV or four k-points moved r²SCAN's shifts by at most 0.01 eV, or 2% of their mean size. Between gases, such shifts were within about 5% of those of PySCF with all electrons, though each metal had only two or three gases. No larger cell was tried, and no second code has repeated a film.", "lab_check": "Against hydroxyls' measured O 1s shifts in eight crystalline hydroxides and oxyhydroxides, r²SCAN's were 14% (0.16 eV) off on average, mostly too small, which passes our bar of 25%. LAK's and HSE06's were 12% off. In amorphous InGaZnO₄, ZnGa₂O₄ and ZnAl₂O₄, seven separations of O 1s from a metal's line, less the same in that metal's own oxide, were 92% (0.23 eV) off in r²SCAN, which misses that bar, though the sources themselves scatter by 0.1 to 0.3 eV. The shifts of metal–metal bonds in GaSe and InSe had the right sign and were 33% too small, but are too few for a test. No shift at a vacancy or a hydride was checked.", "series": "XPS shifts: single H atoms in oxygen vacancies in amorphous In–Ga–Zn oxide (In:Ga:Zn = 3:1:2)", "cell": {"name": "cell 5, site 86", "atoms_with_no_defect": "In36 Ga12 Zn24 O96", "side_Å": 13.01, "film's_density_g/cm³": 6.19}, "charge": "+1", "hydrogen_is": "H on metal", "metals_about_the_vacant_site_in_the_perfect_film": "In4", "atoms_within_4_Å_of_the_defect_or_described_below,_by_their_numbers_in_this_cell,_xyz_in_Å": "the vacant site: -0.23 0.09 0.17; H 167: 0.00 0.00 0.00; In 10: 0.60 -0.19 -1.66; O 122: -1.60 0.00 1.83; In 32: -0.08 -1.52 1.79; In 21: 1.69 1.41 0.81; In 2: -2.13 1.54 0.35; O 151: -0.26 2.42 1.12; O 119: 1.25 0.12 2.45; O 94: 1.66 1.73 -1.30; O 97: 1.29 -2.56 0.35; O 166: -0.15 -2.09 -2.17; O 105: -1.31 -2.83 0.73; O 110: -2.14 1.78 -1.73; Ga 38: -0.31 -3.24 -0.75; O 107: 2.53 -0.94 -2.10; In 29: -0.62 1.56 3.24; O 83: 3.45 0.11 0.23; O 138: 0.08 0.32 -3.56; Ga 46: -3.42 -0.40 2.10; Zn 55: 3.40 0.85 -1.62; O 153: -4.06 0.52 0.65", "about_this_form": ["This form is a minimum in r²SCAN, but not in HSE06. Relaxing it in HSE06 in our DFT code led to another structure, with a move of 0.6 Å. All values here, HSE06's included, are at r²SCAN's structure.", "The film doesn't go back once this defect is undone, so its changes include a lasting rearrangement."], "atoms": [{"line": "O 1s of atom 105", "is": "the most changed O within 4 Å", "neighbours_(and_how_many_O_each_metal_has)": "Ga at 1.83 Å (5 O), In at 2.09 Å (5 O), In at 2.10 Å (5 O)", "from_the_defect_Å": 3.17, "in_the_perfect_film": "Ga at 1.86 Å (4 O), In at 2.09 Å (5 O), In at 2.13 Å (5 O)", "moved_from_there_Å": 0.17, "initial-state_shift_in_r²SCAN_eV": -0.29, "of_which_the_change_from_the_perfect_film_eV": -0.38, "shift_with_the_hole_eV": {"r²SCAN": -0.18, "LAK": -0.16, "HSE06": -0.18}}, {"line": "In 3d of atom 10", "is": "the nearest metal to an H on metal", "neighbours": "O at 2.04, 2.10, 2.12 and 2.23 Å; H at 1.77 Å; nearest metal Zn at 2.99 Å", "from_the_defect_Å": 1.77, "in_the_perfect_film": "O at 2.02, 2.08, 2.08, 2.14 and 2.21 Å; nearest metal Zn at 2.97 Å", "moved_from_there_Å": 0.06, "initial-state_shift_in_r²SCAN_eV": 0.2, "of_which_the_change_from_the_perfect_film_eV": 0.41, "shift_with_the_hole_eV": {"r²SCAN": 0.13, "LAK": 0.11, "HSE06": 0.12}}], "other_atoms_within_4_Å": {"columns": "the atom (and its neighbours), its distance from the defect in Å, its initial-state shift in r²SCAN, and the change in that from the perfect film, in eV", "rows": ["O 122 (In3Ga) 2.16 0.48 -0.13", "In 32 (5 O and 1 H, was 5 O) 2.29 0.19 -0.22", "In 21 (5 O and 1 H, was 6 O) 2.34 0.41 0.19", "In 2 (5 O, was 6 O) 2.39 0.56 0.23", "O 151 (In4) 2.51 0.74 0.16", "O 119 (In3Ga, was In2Ga) 2.72 0.65 0.19", "O 94 (In2Zn2) 2.73 0.39 0.06", "O 97 (InGaZn) 2.89 0.07 0.22", "O 166 (In2Ga) 3.02 -0.13 0.23", "O 110 (In2Zn) 3.18 0.28 0.16", "Ga 38 (5 O, was 4 O) 3.33 0.04 0.11", "O 107 (In2Zn2) 3.42 0.34 0.13", "In 29 (6 O, was 5 O) 3.42 0.13 -0.12", "O 83 (In3Zn) 3.46 0.08 0.06", "O 138 (In2Ga) 3.57 -0.03 0.34", "Ga 46 (4 O) 3.76 -0.02 -0.27", "Zn 55 (4 O) 3.86 0.33 0.07", "O 153 (In2GaZn) 3.88 0.15 0.08"]}, "initial-state_shifts_in_r²SCAN_of_the_cell's_95_O": {"mean_change_from_the_perfect_film_of_the_12_within_4_Å_eV": 0.09, "greatest_eV": {"here": 0.91, "at_the_same_sites_in_the_perfect_film": 0.76}, "number_over_+0.8_eV": {"here": 2, "at_the_same_sites_in_the_perfect_film": 0}}, "rough_addition_to_the_shifts_beside_the_defect_if_it_were_alone,_with_no_background_or_free_carriers,_as_a_point_charge_in_the_film's_calculated_static_permittivity_eV": 0.18, "mean_seconds_for_one_hole_on_16_vCPUs,_with_the_last_two_starting_from_r²SCAN's_orbitals": {"the start in PBEsol": 252, "r²SCAN": 398, "LAK": 493, "HSE06": 2640}, "run_times": ["r²SCAN ground state, with core levels and field gradients, in VASP, 2 runs (168 atoms): 627 to 683 s each on 16 vCPUs (AMD EPYC, Intel Xeon).", "single points with a core hole in r²SCAN, then LAK, then HSE06, in VASP, 2 runs (168 atoms): 2,910 to 4,658 s each on 16 vCPUs (AMD EPYC, Intel Xeon).", "LAK ground state, with core levels and field gradients, in VASP (168 atoms): 662 s on 16 vCPUs (Intel Xeon).", "HSE06 ground state, with core levels and field gradients, in VASP (168 atoms): 2,766 s on 16 vCPUs (AMD EPYC)."]}